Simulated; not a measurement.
{"formula": "Ba3Ag4Sn2", "space_group": "C2/m", "property": "relaxed structure and formation energy", "method": {"name": "r²SCAN", "program": "dft", "known_error": "On alloys and other crystals with few anions or none in our tests, it missed measured formation enthalpies by 0.05 eV per atom and volumes by 1.5% on average. Its competing phases and elements may have used any of our builds. Put on one zero, their energies agreed within 0.13 meV per atom in nine of ten, but about one magnetic run in fifty ended in another state."}, "notes": ["A learned potential took the relaxation's first steps, and DFT finished it. No distortion of lower symmetry was looked for, except any that an order of spins or orbitals brings, so the crystal may be unstable against one.", "The values with spin–orbit coupling rest on a further run, with no atom moved. All the others leave it out.", "The hull is built from a list of measured and predicted phases of these elements, in the same method. Most of those were relaxed by a learned potential and then loosely by DFT, which in a few left the potential's cell as it was.", "In our tests the cohesive energies of 22 transition metals missed by 0.4 eV per atom on average, and a compound carries its elements' errors in proportion.", "The states at the Fermi level are averaged over about 0.1 eV.", "A label such as Ba1 counts that element's sites, in the structure's order.", "The formation energy is relative to bcc Ba, fcc Ag and grey Sn.", "Our list of phases has no other structure of this formula, so none was compared.", "r²SCAN puts grey tin, the reference for Sn, about 0.1 eV per atom too far below white tin, the metal (against the real difference in Mehl et al., arXiv:2010.07168). So a metal's formation energy can be about 0.1 eV too high for each Sn atom, as our fit to measured intermetallics also finds, with a wide scatter. That changes its energy above the hull only where elemental Sn is a competing phase."], "structure": {"cell": {"a": 12.588, "b": 4.886, "c": 9.57, "beta": 100.43}, "sites": [["Ba", "2a", 0, 0, 0], ["Ba", "4i", 0.3259, 0, 0.3315], ["Ag", "4i", 0.0532, 0, 0.3847], ["Ag", "4i", 0.2805, 0, 0.9429], ["Sn", "4i", 0.398, 0, 0.7177]], "relaxed_in": "r²SCAN", "before_relaxation": {"source": "a calculated one from the Alexandria database", "space_group": "C2/m", "cell": {"a": 12.662, "b": 4.917, "c": 9.669, "beta": 101.28}, "sites": [["Ba", "2a", 0, 0, 0], ["Ba", "4i", 0.3274, 0, 0.3321], ["Ag", "4i", 0.0542, 0, 0.3859], ["Ag", "4i", 0.2814, 0, 0.9431], ["Sn", "4i", 0.3972, 0, 0.7192]]}}, "values": {"formation_energy_eV_per_atom": -0.431, "energy_above_hull_meV_per_atom": 55, "cohesive_energy_eV_per_atom": 3.11, "band_gap_eV": 0.0, "states_at_fermi_level_per_eV_per_atom": 0.48, "unenhanced_sommerfeld_coefficient_mJ_per_K2_per_mol_of_atoms": 1.13, "density_g_per_cm3": 6.2, "volume_Å3_per_atom": 32.16, "magnetic_order": "none", "formation_energy_with_spin_orbit_eV_per_atom": -0.432, "band_gap_with_spin_orbit_eV": 0.0, "states_at_fermi_level_with_spin_orbit_per_eV_per_atom": 0.49, "dimensions_of_bonding": 3, "is_polar": false, "nearest_neighbours_Å": {"Ag–Sn": 2.74, "Ba–Ag": 3.56}, "neighbours": {"Ba1": "8 Ag (2 at 3.62, 4 at 3.65 and 2 at 3.67 Å) and 4 Sn at 3.70 Å", "Ba2": "8 Ag at 3.56 to 3.76 Å and 4 Sn (1 at 3.59, 1 at 3.64 and 2 at 3.69 Å)", "Ag1": "2 Sn at 2.74 Å, 1 Ag at 2.78 Å and 6 Ba at 3.56 to 3.76 Å", "Ag2": "1 Sn at 2.83 Å, 2 Ag at 2.84 Å and 6 Ba (2 at 3.65, 3 at 3.66 and 1 at 3.67 Å)", "Sn": "3 Ag (2 at 2.74 and 1 at 2.83 Å) and 6 Ba at 3.59 to 3.70 Å"}, "lowest_mixture_of_other_formulas": [{"formula": "BaAgSn", "space_group": "Imm2", "share_of_atoms": 0.667, "formation_energy_eV_per_atom": -0.583, "structure_is_from": "OQMD"}, {"formula": "BaAg2", "space_group": "P6/mmm", "share_of_atoms": 0.333, "formation_energy_eV_per_atom": -0.291, "structure_is_from": "the Materials Project"}], "energy_above_that_mixture_meV_per_atom": 55}, "notes_on_the_results": {"notes": ["The BaAg₂ in the mixture lies 7 meV per atom below a measured form, which is in space group Imma (COD 2009180).", "No lower state came from starting with parallel or opposed spins."]}, "run_times": {"relaxation_and_ground_state": ["The learned potential PET-MAD, first guess at the structure, which DFT may not use (9 atoms): 14 s on 4 vCPUs (AMD EPYC).", "r²SCAN single point, 4 runs (9 atoms): from 14 s (120 k-points, light settings) to 21 s (30 k-points, spin-polarised) on 4 vCPUs (AMD EPYC), summing to 64 s.", "r²SCAN single point, 9 runs: from 10 s (9 atoms, 120 k-points, spin-polarised, light settings) to 32 s (18 atoms, 64 k-points, spin-polarised, light settings) on 16 vCPUs (AMD EPYC), summing to 2.6 min.", "r²SCAN relaxation (9 atoms, 162 k-points, 5 steps): 13 s on 16 vCPUs (AMD EPYC).", "r²SCAN single point with band energies (9 atoms, 192 k-points, bands at 229 k-points): 18 s on 16 vCPUs (AMD EPYC).", "r²SCAN single point with density of states (9 atoms, 60 k-points, 480-point k-mesh for the density of states): 13 s on 16 vCPUs (AMD EPYC).", "r²SCAN+SOC single point with density of states (9 atoms, 60 k-points, 480-point k-mesh for the density of states): 39 s on 16 vCPUs (AMD EPYC).", "Together these used 69 vCPU-minutes."]}}